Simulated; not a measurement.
{"formula": "Ti2V3Mo4", "space_group": "P-3m1", "property": "Bader charges", "method": {"name": "r²SCAN, with Bader's analysis of the density", "program": "our DFT code", "known_error": "In our tests on over 100 crystals, our DFT code's and VASP's mean charges of an element differed by 0.01 e in the median, and by about 0.3 e at most, in perchlorates, where our DFT code's match a calculation with all the electrons."}, "notes": ["Sites are numbered by element in the order of the structure's list, and are given only where an element's atoms differ by 0.05 e or more.", "A Bader charge is not an oxidation state: in a salt it's usually smaller, and in an alloy it also counts how the atoms share the space.", "Our own script averages the atoms' charges, and gives any maximum of the density on a bond between two like atoms of a non-metal or metalloid to those atoms.", "Electrons between the atoms, as in an electride, count as an atom's unless the density has a maximum there."], "caution": "The crystal's structure or ground state is in some doubt; see the notes after the results.", "values": {"mean_charges_e": {"Ti": 1.09, "V": 0.47, "Mo": -0.9}, "charges_of_unlike_sites_e": {"V1": 0.57, "V2": 0.42}, "mean_basin_volumes_Å3": {"Ti": 10.2, "V": 12.1, "Mo": 19.3}}, "structure": {"cell": {"a": 4.418, "c": 7.918}, "sites": [["Ti", "2d", "1/3", "2/3", 0.2224], ["V", "1a", 0, 0, 0], ["V", "2d", "1/3", "2/3", 0.5696], ["Mo", "2c", 0, 0, 0.3397], ["Mo", "2d", "1/3", "2/3", 0.888]], "relaxed_in": "r²SCAN", "starting_structure": "a calculated one from the Alexandria database"}, "ground_state": {"method": "r²SCAN", "program": "our DFT code", "energy_above_hull_meV_per_atom": 44, "magnetic_order": "antiferromagnetic", "kind_of_order_is_decided_in_this_method": false}, "notes_on_the_results": {"notes": ["The remaining notes are on the crystal's structure and ground state.", "The magnetic order is undecided, since the lowest states are too close to rank with confidence. DFT often gives a metal weak moments that the real one lacks, so this one's may not be real."]}, "run_times": {"this_property": ["Our DFT code, r²SCAN single point with Bader charges (9 atoms, 847 k-points, spin-polarised): 76 s on 16 vCPUs (AMD EPYC)."]}}